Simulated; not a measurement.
{"formula": "BaInGe2Se6", "space_group": "C2/c", "property": "relaxed structure and formation energy", "method": {"name": "r²SCAN+rVV10", "program": "dft"}, "notes": ["The hull is built from a list of measured and predicted phases of these elements, in the same method. Most of those were relaxed by a learned potential and then loosely by DFT, which in a few left the potential's cell as it was.", "The states at the Fermi level are averaged over about 0.1 eV.", "A label such as Se1 counts that element's sites, in the structure's order.", "The formation energy is relative to bcc Ba, fcc In, diamond Ge and trigonal Se.", "Our list of phases has no other structure of this formula, so none was compared."], "caution": "Some of these results are doubtful; see the notes after them.", "values": {"formation_energy_eV_per_atom": -0.764, "energy_above_hull_meV_per_atom": 105, "cohesive_energy_eV_per_atom": 3.68, "band_gap_eV": 0.0, "states_at_fermi_level_per_eV_per_atom": 0.23, "unenhanced_sommerfeld_coefficient_mJ_per_K2_per_mol_of_atoms": 0.55, "density_g_per_cm3": 5.14, "volume_Å3_per_atom": 28.13, "magnetic_order": "none", "dimensions_of_bonding": 3, "is_polar": false, "nearest_neighbours_Å": {"Ge–Se": 2.37, "In–Se": 2.72, "Ba–Se": 3.32}, "neighbours": {"Ba": "8 Se at 3.32 to 3.48 Å", "In": "6 Se (2 at 2.72, 2 at 2.82 and 2 at 2.92 Å) [InSe₆ octahedron, angles 73 to 123°]", "Ge": "4 Se at 2.37 to 2.46 Å [GeSe₄ tetrahedron, angles 104 to 114°]", "Se1": "1 Ge at 2.37 Å, 2 In at 2.82 and 2.92 Å and 1 Ba at 3.33 Å", "Se2": "2 Ge at 2.43 and 2.46 Å (130° apart) and 2 Ba at 3.32 and 3.48 Å", "Se3": "1 Ge at 2.39 Å, 1 In at 2.72 Å (Ge–Se–In 120°) and 1 Ba at 3.36 Å"}, "lowest_mixture_of_other_formulas": [{"formula": "BaGeSe3", "space_group": "P2_1/c", "share_of_atoms": 0.5, "formation_energy_eV_per_atom": -1.222, "structure_is_by_analogy": true}, {"formula": "InGeSe3", "space_group": "P-31m", "share_of_atoms": 0.5, "formation_energy_eV_per_atom": -0.517, "structure_is_from": "OQMD"}], "energy_above_that_mixture_meV_per_atom": 105}, "structure": {"cell": {"a": 13.038, "b": 12.018, "c": 7.588, "beta": 108.85}, "sites": [["Ba", "4e", 0, 0.1863, 0.25], ["In", "4e", 0, 0.6092, 0.25], ["Ge", "8f", 0.2053, 0.095, 0.7616], ["Se", "8f", 0.1029, 0.4187, 0.1357], ["Se", "8f", 0.1281, 0.0303, -0.0044], ["Se", "8f", 0.1602, 0.2823, 0.6626]], "relaxed_in": "r²SCAN+rVV10", "before_relaxation": {"source": "a calculated one from the Alexandria database", "space_group": "C2/c", "cell": {"a": 13.625, "b": 12.727, "c": 7.687, "beta": 112.59}, "sites": [["Ba", "4e", 0, 0.1853, 0.25], ["In", "4e", 0, 0.6482, 0.25], ["Ge", "8f", 0.2103, 0.0926, 0.796], ["Se", "8f", 0.0994, 0.4171, 0.1093], ["Se", "8f", 0.1316, 0.024, 0.0164], ["Se", "8f", 0.1597, 0.2712, 0.6761]]}}, "notes_on_the_results": {"notes": ["DFT reaches this structure both by itself and after a learned potential has taken the relaxation's first steps. No distortion of lower symmetry was looked for, except any that an order of spins or orbitals brings, so the crystal may be unstable against one.", "The crystal's relaxation moved far from the starting structure.", "Through its 8 Se, Ba shares edges with 2 Ba, 3 In and 4 Ge, and corners with 4 Ge. Through its 6 Se, In shares edges with 3 Ba and 2 In, and corners with 6 Ge. Through its 4 Se, Ge shares edges with 2 Ba, and corners with 2 Ba, 3 In and 2 Ge (Ge–Se–Ge 130°).", "No moments survive from a start with parallel spins.", "Its electrons could fill whole bands, but these overlap the next by at least 0.92 eV."], "on_the_method": {"known_error": "On compounds with a large volume per atom in our tests, it missed measured formation enthalpies by 0.06 eV per atom and volumes by 1.7% on average. Its competing phases and elements may have used any of our builds. Put on one zero, their energies agreed within 0.13 meV per atom in nine of ten, but about one magnetic run in fifty ended in another state."}}, "run_times": {"relaxation_and_ground_state": ["The learned potential PET-MAD, first guess at the structure, which DFT may not use (20 atoms): 16 s on 4 vCPUs (AMD EPYC).", "r²SCAN+rVV10 single point, 5 runs (20 atoms): from 15 s (18 k-points, spin-polarised) to 35 s (168 k-points) on 16 vCPUs (Intel Xeon), summing to 2.1 min.", "r²SCAN+rVV10 relaxation, 2 runs (20 atoms): 40 s (32 k-points, 9 steps) and 45 s (75 k-points, 7 steps) on 16 vCPUs (Intel Xeon).", "r²SCAN+rVV10 single point with band energies (20 atoms, 90 k-points, bands at 114 k-points): 72 s on 16 vCPUs (Intel Xeon).", "Together these used 76 vCPU-minutes."]}}